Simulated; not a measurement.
{"formula": "Nb2CrMn5B2", "space_group": "P4/mbm", "property": "a calculation that gave no result", "of": {"calculation": "magnetocrystalline anisotropy", "settings": {"functional": "r2SCAN", "self-consistent": false}}, "method": {"name": "magnetocrystalline anisotropy, for the crystal as relaxed in r²SCAN", "program": "dft"}, "notes": ["The remaining notes are on the crystal's structure and ground state.", "r²SCAN puts the magnetic metals Cr, Fe and Co too low in energy beside many of their compounds, so one that has been made can seem unstable, most of all where that element is among its competing phases.", "r²SCAN can give a metal moments that are too large, or that the real one lacks, and can choose the wrong order."], "structure": {"cell": {"a": 8.622, "c": 3.169}, "sites": [["Nb", "4g", 0.1718, 0.6718, 0], ["Cr", "2a", 0, 0, 0], ["Mn", "2c", 0, 0.5, 0.5], ["Mn", "8j", 0.0672, 0.2155, 0.5], ["B", "4g", 0.3789, 0.8789, 0]], "relaxed_in": "r²SCAN", "starting_structure": "a calculated one from the Alexandria database"}, "ground_state": {"method": "r²SCAN", "program": "dft", "energy_above_hull_meV_per_atom": 127, "magnetic_order": "ferrimagnetic"}, "notes_on_the_results": {"notes": ["The anisotropy is not settled, since the spins' response to spin–orbit coupling comes out unstable. An unstable response may be the method's fault, or the calculated collinear order may be no minimum."]}, "run_times": {"this_calculation": ["r²SCAN single point with force-theorem magnetic anisotropy, stopped by an error, 3 runs (20 atoms, 162 k-points, spin-polarised): 96 s to 4.4 min each on 16 vCPUs (Intel Xeon), summing to 8.6 min."]}}